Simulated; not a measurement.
{"formula": "Y5Te3", "space_group": "P6_3/mcm", "property": "optical response and colour of a metal", "method": {"name": "r²SCAN+rVV10", "program": "dft", "known_error": "In our tests on 21 metals, its reflectance near 633 nm missed the measured one by 4 percentage points in the median, but by 19 to 28 in copper, TiN and AuAl₂, and in an earlier test by 38 in VN."}, "notes": ["The spectrum is that of independent particles, without local fields or spin–orbit coupling. The free electrons' damping isn't calculated, but taken as 0.1 eV. The transitions between bands are smeared by 0.1 eV, and their lifetimes, which would smooth peaks and dips, are left out.", "A reflectance is a flat surface's at normal incidence, and the colour is that of its mirror reflection in daylight. They and ε are means over polarisations. The film is free-standing and has that mean ε, and the sunlight is AM1.5G. The sphere is far smaller than the wavelength, and a value for a range is a mean over photon energy.", "The lowest plasmon is taken as the first energy at which ε₁ rises through zero with an ε₂ under 2, or under 5 if that zero is sharp. The strongest peak of energy loss can lie far higher. Over 8 eV ε₁ often grazes zero, so the plasmon can be many eV wide, and another zero could have counted. Its energy hasn't been tested against measurement."], "values": {"unscreened_plasma_energy_of_free_electrons_eV": 2.82, "least_unscreened_plasma_energy_over_polarisations_eV": 2.27, "polarisation_of_plasmon_and_onset": "along c", "lowest_plasmon_eV": 15.52, "interband_onset_eV": null, "reflectance_percent": {"450 nm": 41, "550 nm": 47, "633 nm": 53, "650 nm": 55}, "permittivity_at_633_nm": {"ε1": -3.9, "ε2": 12}, "interband_ε2": {"0.5 eV": 65, "0.75 eV": 46, "1 eV": 35, "1.25 eV": 24, "1.5 eV": 20, "2 eV": 12, "3 eV": 6.9, "5 eV": 8.8}, "plasmonic_quality_−ε1/ε2_at_633_nm": 0.32, "colour_CIELAB": {"L*": 75, "a*": 1, "b*": 9, "C*": 9}, "sunlight_absorbed_by_an_opaque_piece_percent": 44, "daylight_through_a_10_nm_film_percent": 39, "width_of_hyperbolic_range_eV": 0.0, "absorption_of_a_small_sphere_in_water_um2_per_um3": {"400 to 700 nm": 27, "700 to 1350 nm": 6.4}, "mean_interband_ε2_from_800_to_2500_nm": 36}, "structure": {"cell": {"a": 9.003, "c": 6.13}, "sites": [["Y", "4d", "1/3", "2/3", 0], ["Y", "6g", 0.2568, 0, 0.25], ["Te", "6g", 0.6165, 0, 0.25]], "relaxed_in": "r²SCAN+rVV10", "starting_structure": "a calculated one from the Alexandria database"}, "ground_state": {"method": "r²SCAN+rVV10", "program": "dft", "energy_above_hull_meV_per_atom": 95, "magnetic_order": "none"}, "notes_on_the_results": {"notes": ["The free electrons' plasma energy is 2.82 eV (2.3 across c and 3.7 along c). The plasmon is given for light polarised along c, where the crystal conducts best. That polarisation's ε₁ first rises through zero at 2.88 eV, but with an ε₂ of 5.6 that is too damped to count as a plasmon. The lowest zero that is sharp, or has little loss, is the plasmon at 15.52 eV.", "Up to 8 eV, the mean ε₂ of the transitions between bands has a local peak of 9.9 at 5.2 eV. For light polarised along c, the ε₂ of the transitions between bands is already over 1 at 0.3 eV, the lowest energy that is looked at, so no onset is given. A clear window, in which it stays under 1 just above the plasmon, is looked for only where the plasmon lies under 5 eV.", "At 633 nm, by axis, ε is −2.1 + 12i across c and −7.5 + 11i along c. Depending on the polarisation, it reflects 49% across c and 61% along c, a contrast of 12 points.", "Between 0.5 and 5 eV, a small sphere of it in water absorbs with its most prominent peak at 3.44 eV, where its cross-section for each volume is 41 μm² per μm³ and ε is 0.24 + 5.4i for the polarisation that absorbs most. The sphere's plasmon needs ε₁ near −3.5 and a small ε₂.", "From 5.07 eV to 6.25 eV, ε₁ is negative for one polarisation and positive for another, and that is the widest of several such stretches. But to count as hyperbolic it has to be larger in size than ε₂ in both, and no such range is 0.05 eV wide. Within that stretch it comes nearest at 5.40 eV, where ε is 3.4 + 8.4i across c and −4.7 + 9.0i along c."]}, "run_times": {"this_property": ["r²SCAN+rVV10 single point with independent-particle optics (16 atoms, 175 k-points, 272 bands, k·p interpolation between the k-points): 3.9 min on 4 vCPUs (Intel Xeon)."]}}